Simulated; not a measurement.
{"formula": "Ag6AuZn2", "space_group": "C2/m", "property": "relaxed structure and formation energy", "method": {"name": "r²SCAN", "program": "dft", "known_error": "On alloys and other crystals with few anions or none in our tests, it missed measured formation enthalpies by 0.05 eV per atom and volumes by 1.5% on average. Its competing phases and elements may have used any of our builds. Put on one zero, their energies agreed within 0.13 meV per atom in nine of ten, but about one magnetic run in fifty ended in another state."}, "notes": ["A learned potential took the relaxation's first steps, and DFT finished it. No distortion of lower symmetry was looked for, except any that an order of spins or orbitals brings, so the crystal may be unstable against one.", "The values with spin–orbit coupling rest on a further run, with no atom moved. All the others leave it out.", "The hull is built from a list of measured and predicted phases of these elements, in the same method. Most of those were relaxed by a learned potential and then loosely by DFT, which in a few left the potential's cell as it was.", "In our tests the cohesive energies of 22 transition metals missed by 0.4 eV per atom on average, and a compound carries its elements' errors in proportion.", "The states at the Fermi level are averaged over about 0.1 eV.", "A label such as Ag1 counts that element's sites, in the structure's order.", "The formation energy is relative to fcc Ag, fcc Au and hcp Zn.", "Our list of phases has no other structure of this formula, so none was compared."], "structure": {"cell": {"a": 10.559, "b": 2.964, "c": 10.035, "beta": 107.99}, "sites": [["Ag", "4i", 0.0198, 0, 0.3522], ["Ag", "4i", 0.3121, 0, 0.4131], ["Ag", "4i", 0.3293, 0, 0.1248], ["Au", "2a", 0, 0, 0], ["Zn", "4i", 0.3502, 0, 0.794]], "relaxed_in": "r²SCAN", "before_relaxation": {"source": "a calculated one from the Alexandria database", "space_group": "C2/m", "cell": {"a": 10.623, "b": 2.974, "c": 10.325, "beta": 108.35}, "sites": [["Ag", "4i", 0.0198, 0, 0.3529], ["Ag", "4i", 0.3112, 0, 0.413], ["Ag", "4i", 0.3291, 0, 0.1251], ["Au", "2a", 0, 0, 0], ["Zn", "4i", 0.3514, 0, 0.7932]]}}, "values": {"formation_energy_eV_per_atom": -0.055, "energy_above_hull_meV_per_atom": 15, "cohesive_energy_eV_per_atom": 2.68, "band_gap_eV": 0.0, "states_at_fermi_level_per_eV_per_atom": 0.26, "unenhanced_sommerfeld_coefficient_mJ_per_K2_per_mol_of_atoms": 0.61, "density_g_per_cm3": 10.84, "volume_Å3_per_atom": 16.6, "magnetic_order": "none", "formation_energy_with_spin_orbit_eV_per_atom": -0.057, "band_gap_with_spin_orbit_eV": 0.0, "states_at_fermi_level_with_spin_orbit_per_eV_per_atom": 0.26, "dimensions_of_bonding": 3, "is_polar": false, "nearest_neighbours_Å": {"Au–Zn": 2.64, "Ag–Zn": 2.69}, "neighbours": {"Ag1": "2 Zn at 2.73 Å and 10 Ag at 2.87 to 3.12 Å", "Ag2": "2 Zn at 2.69 Å and 10 Ag at 2.87 to 2.96 Å [anticuboctahedron]", "Ag3": "3 Zn (2 at 2.72 and 1 at 3.23 Å), 2 Au at 2.90 Å and 7 Ag (2 at 2.93, 3 at 2.95 and 2 at 2.96 Å)", "Au": "4 Zn at 2.64 Å, 4 Ag at 2.90 Å and 2 Au at 2.96 Å", "Zn": "2 Au at 2.64 Å, 7 Ag (6 at 2.69 to 2.73 and 1 at 3.23 Å) and 2 Zn at 2.96 Å"}, "lowest_mixture_of_other_formulas": [{"formula": "Ag", "share_of_atoms": 0.556}, {"formula": "AgAuZn2", "space_group": "Fm-3m", "share_of_atoms": 0.444, "formation_energy_eV_per_atom": -0.158, "structure_is_from": "the Materials Project"}], "energy_above_that_mixture_meV_per_atom": 15}, "notes_on_the_results": {"notes": ["The relaxed crystal is itself among the listed phases, one from Alexandria.", "No lower state came from starting with parallel spins."]}, "run_times": {"relaxation_and_ground_state": ["The learned potential PET-MAD, first guess at the structure, which DFT may not use (9 atoms): 13 s on 4 vCPUs (Intel Xeon).", "r²SCAN single point, 2 runs (9 atoms): 14 s (225 k-points, light settings) and 15 s (80 k-points, spin-polarised) on 4 vCPUs (AMD EPYC).", "r²SCAN single point, 3 runs (9 atoms): from 7 s (225 k-points, spin-polarised, light settings) to 12 s (576 k-points) on 16 vCPUs (AMD EPYC), summing to 28 s.", "r²SCAN relaxation, 2 runs (9 atoms): 14 s (324 k-points, 6 steps) and 33 s (576 k-points, 8 steps) on 16 vCPUs (AMD EPYC).", "r²SCAN single point with band energies (9 atoms, 320 k-points, bands at 482 k-points): 21 s on 16 vCPUs (AMD EPYC).", "r²SCAN single point with density of states (9 atoms, 144 k-points, 1,152-point k-mesh for the density of states): 15 s on 16 vCPUs (AMD EPYC).", "r²SCAN+SOC single point with density of states (9 atoms, 144 k-points, 1,152-point k-mesh for the density of states): 46 s on 16 vCPUs (AMD EPYC).", "Together these used 45 vCPU-minutes."]}}